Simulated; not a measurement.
{"formula": "NaLiThBr6", "space_group": "P-31c", "property": "band gap", "method": {"name": "HSE06, without phonons or spin–orbit coupling, but for the values that name the coupling", "program": "dft"}, "notes": ["The change that spin–orbit coupling makes to the gap is from HSE06 made self-consistent with it."], "values": {"band_gap_eV": 5.39, "gap_type": "direct", "valence_top_at": "M", "conduction_bottom_at": "M", "least_direct_gap_eV": 5.39, "band_gap_with_spin_orbit_eV": 5.28, "gap_type_with_spin_orbit": "indirect", "least_direct_gap_with_spin_orbit_eV": 5.32}, "structure": {"cell": {"a": 7.026, "c": 12.985}, "sites": [["Na", "2b", 0, 0, 0], ["Li", "2c", "1/3", "2/3", 0.25], ["Th", "2d", "2/3", "1/3", 0.25], ["Br", "12i", 0.0111, 0.3537, 0.1271]], "relaxed_in": "r²SCAN+rVV10", "starting_structure": "a calculated one from the Alexandria database"}, "ground_state": {"method": "r²SCAN+rVV10", "program": "dft", "energy_above_hull_meV_per_atom": 21, "band_gap_eV": 4.4, "band_gap_with_spin_orbit_eV": 4.25, "magnetic_order": "none"}, "notes_on_the_results": {"on_the_method": {"known_error": "In our tests on ten ionic halides to which it gave 4 to 6 eV, HSE06 was 1.1 to 2.6 eV narrower than the measured band gap."}}, "run_times": {"this_property": ["HSE06 single point with band energies (18 atoms, 12 k-points, bands at 5 k-points): 37 s on 16 vCPUs (Intel Xeon).", "HSE06 single point (18 atoms, 12 k-points): 11 s on 16 vCPUs (Intel Xeon).", "HSE06+SOC single point (18 atoms, 12 k-points): 1.7 min on 16 vCPUs (Intel Xeon).", "Together these used 40 vCPU-minutes."]}}